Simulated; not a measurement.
{"formula": "CdZnS2", "space_group": "Pmc2_1", "property": "point defect", "of": {"defect": "S on Zn's site"}, "method": {"name": "HSE06 supercell at one k-point, with the atoms held where r²SCAN left them after a search in PBEsol, and corrected for its size", "program": "VASP 6.6.1, with our DFT code for the band gap and the permittivities, and pydefect 0.10.1 for the correction", "known_error": "This sort of defect wasn't checked systematically, but donors' levels deeper than 0.1 eV were 0.3 eV from measured ones on average, and anion vacancies' 0.5 eV."}, "notes": ["Charges from +4 to −2 were calculated, in a supercell of 48 atoms whose images lie 9.5 Å apart. There, at one mean-value k-point, away from Γ, VASP relaxed 27 defect structures with PBEsol, and then, with r²SCAN, the best at each charge that the defect held. A relaxation stops, often at its first step in the second functional, once it is predicted to gain under 4 meV more in the first or 8 meV in the second, and that gain is counted. One that runs out of steps may have up to 50 meV left. The size correction (after Kumagai and Oba) uses a static permittivity of 8.6 to 9.1 by axis.", "Only the nearest neighbours are listed, so longer bonds may be left out.", "The remaining notes are on the crystal's structure and ground state.", "The gap in r²SCAN is typically 20 to 30% too narrow, by our tests."], "caution": "Some of these results are doubtful; see the notes after them.", "structure": {"cell": {"a": 3.951, "b": 6.937, "c": 6.516}, "sites": [["Cd", "2a", 0, 0.1718, 0], ["Zn", "2b", 0.5, 0.338, 0.4961], ["S", "2a", 0, 0.1803, 0.3903], ["S", "2b", 0.5, 0.3533, 0.8548]], "relaxed_in": "r²SCAN", "starting_structure": "a calculated one from the Alexandria database"}, "values": {"host_band_gap_eV": 2.62, "stable_charges": [2, 1, 0, -2], "transition_levels": [{"charges": "+2/+1", "above_valence_band_eV": 0.37, "below_conduction_band_eV": 2.25}, {"charges": "+1/0", "above_valence_band_eV": 0.51, "below_conduction_band_eV": 2.11}, {"charges": "0/-2", "above_valence_band_eV": 1.75, "below_conduction_band_eV": 0.87}]}, "ground_state": {"method": "r²SCAN", "program": "our DFT code", "energy_above_hull_meV_per_atom": 13, "magnetic_order": "none"}, "notes_on_the_results": {"notes": ["VASP then ran HSE06 on five of the defect's structures and on the perfect cell, with the atoms held. Those are the states that were stable in r²SCAN or might become so, and the hybrid hasn't tested any other charge. The valence-band top is the perfect cell's highest level, moved by r²SCAN's step from its k-point to the true top, and the gap of 2.6 eV is HSE06's by our DFT code.", "As the Fermi level rises through the gap, the defect's charge goes from +2 to +1, then 0, then −2. (+2/+1) lies 0.37 eV above the valence-band top and 2.25 eV below the conduction-band bottom. (+1/0) lies 0.51 eV above the valence-band top and 2.11 eV below the conduction-band bottom. (0/−2) lies 1.75 eV above the valence-band top and 0.87 eV below the conduction-band bottom. It takes more than one electron at once (negative U), and there the charge −1 lies 0.10 eV higher.", "Counting from the valence-band top, the study from r²SCAN's energies, in the same gap, has (+2/+1) at 0.35 eV; (+1/0) at 0.60 eV; (0/−2) at 1.69 eV.", "At a charge of +2, it has 2 S at 2.06 to 2.13 Å, where Zn had 4 S at 2.33 to 2.36 Å (of which 2 S are now 2.61 Å away). At a charge of +1, with one unpaired electron and 81% of the atoms' spin on two S, it has 3 S at 2.11 to 2.47 Å, where Zn had 4 S at 2.33 to 2.36 Å (of which 1 S is now 2.88 Å away), and lies 0.5 Å off the site. At a charge of 0, it has 3 S at 2.14 to 2.48 Å, where Zn had 4 S at 2.33 to 2.36 Å (of which 1 S is now 3.21 Å away), and lies 0.8 Å off the site. At a charge of −2, it has 1 S at 2.17 Å and 2 Cd at 2.59 Å, where Zn had 4 S at 2.33 to 2.36 Å (of which 3 S are now 2.99 to 3.56 Å away), and lies 1.9 Å off the site, and one S atom has moved 1.4 Å away from the defect's site.", "The charge +1 is stable by only 0.07 eV, which is within this method's error, so it may not be stable at all. HSE06 often makes so wide a gap too narrow, by a few tenths of an eV or, in the widest, by over 2 eV, so levels may lie further from one edge or both than is given, and one just inside the true gap may be missed.", "Another form of this crystal is 5 meV per atom lower, so this one may be unstable to a distortion that this supercell can't hold."]}, "run_times": {"this_property": ["Our DFT code, r²SCAN single point (8 atoms, 54 k-points): 10 s on 4 vCPUs (AMD EPYC).", "Our DFT code, HSE06 single point (8 atoms, 54 k-points): 39 s on 16 vCPUs (AMD EPYC).", "Our DFT code, r²SCAN single point with band energies (8 atoms, 108 k-points, bands at 4 k-points): 12 s on 4 vCPUs (AMD EPYC).", "Our DFT code, r²SCAN DFPT Γ-point phonons, permittivity and Born charges with their ground state (8 atoms, 90 k-points, further k-points of its own for the field's response): 36 s on 16 vCPUs (AMD EPYC).", "pydefect, finite-size charge corrections, 29 runs: 2 to 3 s each on 4 vCPUs (Intel Xeon), summing to 60 s.", "Its runs, timed or not, include those on the perfect crystal, and the semilocal search for the defect's structures."]}}